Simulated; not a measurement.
{"formula": "CrSn2F6", "space_group": "P-1", "property": "band gap", "method": {"name": "HSE06, without phonons or spin–orbit coupling, but for the values that name the coupling", "program": "dft", "known_error": "In our tests on 44 magnetic insulators of 3d metals, HSE06 missed the measured gap, mostly an edge of absorption, by 0.7 eV on average, and was usually too wide."}, "notes": ["Whether the gap is direct is judged in the zone of the magnetic cell, which is twice as large as the crystal's primitive cell and folds its bands.", "Excitations within a partly filled d shell can absorb light far below this gap.", "That is with the moments along c, and is only an estimate, since a magnet's band edges may be other states in the two methods.", "The remaining notes are on the crystal's structure and ground state.", "r²SCAN+U+rVV10 can choose the wrong magnetic order, or give one to a crystal that really has none."], "caution": "The crystal's structure or ground state is in some doubt; see the notes after the results.", "values": {"band_gap_eV": 3.12, "gap_type": "indirect", "least_direct_gap_eV": 3.17, "band_gap_with_spin_orbit_eV": 3.11, "sizes_of_the_largest_moments_within_atomic_spheres_μB": {"Cr": 3.12}}, "structure": {"cell": {"a": 4.71, "b": 5.232, "c": 6.031, "alpha": 70.01, "beta": 84.27, "gamma": 91.94}, "sites": [["Cr", "1a", 0, 0, 0], ["Sn", "2i", 0.334, 0.3601, 0.3089], ["F", "2i", -0.0705, 0.3056, 0.7147], ["F", "2i", -0.0539, 0.2236, 0.2103], ["F", "2i", 0.5567, 0.721, 0.0278]], "relaxed_in": "r²SCAN+U+rVV10 (U = 1 eV on Cr)", "starting_structure": "a calculated one from the Alexandria database"}, "ground_state": {"method": "r²SCAN+U+rVV10", "program": "dft", "energy_above_hull_meV_per_atom": 73, "band_gap_eV": 1.96, "band_gap_with_spin_orbit_eV": 1.94, "magnetic_order": "antiferromagnetic", "kind_of_order_is_decided_in_this_method": false}, "notes_on_the_results": {"notes": ["The gap with spin–orbit coupling is HSE06's, less the 0.01 eV that the coupling takes from the gap in r²SCAN+U+rVV10 on this structure.", "The remaining notes are on the crystal's structure and ground state.", "The crystal's relaxation moved far from the starting structure.", "The magnetic order is undecided, since the lowest states are too close to rank with confidence.", "The gap depends on the order: in r²SCAN+U+rVV10 and on the same k-points, another state, with a net moment of 4.0 μB per formula unit, has a gap that is 0.10 eV narrower."]}, "run_times": {"this_property": ["HSE06 single point with band energies (18 atoms, 24 k-points, bands at 6 k-points, spin-polarised): 46 s on 16 vCPUs (AMD EPYC)."]}}